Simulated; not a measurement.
{"formula": "Fr2TlScBr6", "space_group": "Fm-3m", "property": "electric field gradients and quadrupole couplings", "method": {"name": "r²SCAN+rVV10", "program": "dft", "known_error": "In our tests on 74 crystals, 83 quadrupole couplings of various elements lay typically 10% from the measured ones, and within 25% four times in five, though small ones can be far off."}, "notes": ["The gradients are for atoms at rest. Vzz is the tensor's principal value of largest size. A coupling is the size of eQVzz/h, for the isotope's tabulated quadrupole moment Q (Stone, IAEA, INDC(NDS)-0833, 2021).", "Spin–orbit coupling is left out, which can move the gradients at and beside Tl. In our tests it moved some heavy elements' by next to nothing, and Bi's in Bi₂Se₃ by over half.", "The remaining notes are on the crystal's structure and ground state.", "Nearly all the compounds of Fr from which the hull is built are copies of like elements' compounds, so a missing competing phase is likelier than usual.", "The gap of a halide in r²SCAN+rVV10 is typically 25 to 35% too narrow, by our tests."], "values": {"sites": {"Fr": {"Vzz_1e21_V_per_m2": 0.0}, "Tl": {"Vzz_1e21_V_per_m2": 0.0}, "Sc": {"Vzz_1e21_V_per_m2": 0.0}, "Br": {"Vzz_1e21_V_per_m2": 13.2, "asymmetry": 0.0, "Vzz_axis": "along ⟨100⟩ (towards a neighbouring Sc)", "isotope": "79Br", "quadrupole_coupling_size_MHz": 98.7, "highest_NQR_line_MHz": 49.4}}}, "structure": {"cell": {"a": 11.506}, "sites": [["Fr", "8c", 0.25, 0.25, 0.25], ["Tl", "4a", 0, 0, 0], ["Sc", "4b", 0.5, 0.5, 0.5], ["Br", "24e", 0.2709, 0, 0]], "relaxed_in": "r²SCAN+rVV10", "starting_structure": "a guess, made by putting other elements into another crystal's structure, with its cell estimated from like compounds, by learned potentials and a fit to DFT's volumes"}, "ground_state": {"method": "r²SCAN+rVV10", "program": "dft", "energy_above_hull_meV_per_atom": 22, "magnetic_order": "none"}, "notes_on_the_results": {"notes": ["Among the atoms of Br, Vzz lies along 3 different directions.", "By Löwdin's projections, Br's p orbital along the axis of Vzz holds 1.73 electrons, and the two across it 1.90 each on average. These counts move charge from anions to cations, so they compare only between sites with like neighbours, and to about 0.03 electron. In our tests an imbalance of under 0.2 electron followed the gradient poorly."]}, "run_times": {"this_property": ["r²SCAN+rVV10 single point with electric field gradients (10 atoms, 5×5×5 k-mesh): 26 s on 4 vCPUs (Intel Xeon).", "r²SCAN+rVV10 single point (10 atoms, 5×5×5 k-mesh): 37 s on 4 vCPUs (Intel Xeon).", "Together these used 4.2 vCPU-minutes."]}}